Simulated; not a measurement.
{"material": "amorphous SiO₂/largely crystalline HfO₂ with an oxide layer of 50% Ga and 50% Po", "family": "dipole layers between amorphous silica and largely crystalline hafnia", "design": {"dopant": "Ga", "codopant": "Po", "share": 50}, "added_cations_1e14_per_cm2": {"Ga": 3.63, "Po": 3.63}, "method": "Learned potentials made this structure. NEP89 quenched the two films, and PET-MAD relaxed them, and then, with every mass set to 25 u, melted the middle of the stack at 5000 K, held it at 3200 K for 4.5 ps, cooled it to 1400 K in 9 ps and then to 100 K, and relaxed it. r²SCAN at 500 eV (PAW, Γ point, dipole correction) then relaxed it for up to 12 steps, towards 0.12 eV/Å. Atoms tagged 0 stayed where the potentials put them, and those tagged 2 moved as one body. The undoped stacks' and crystalline oxides' values were calculated beforehand in the DFT code, with the same PAW files. A threshold shift is the vacuum step of a blank, which is the same stack with a layer of HfO₂, less this stack's.", "check_against_measurements": "This method missed its check: for six elements, differences between mean shifts were 0.32 V off, where 0.25 was allowed and predicting no change gives 0.44. That supports a large change's direction, and not its size. The other quantities are unchecked. No measured shift was compared for Ga. No measured shift was compared for Po.", "limits": "There is no silicon channel, gate metal or fixed charge, and the layer was put at the interface by hand. The potentials have no explicit long-range electrostatics. PET-MAD's energies favour large dipoles more than r²SCAN's do, so it probably exaggerates differences between layers. The slab's free faces can set its gap. The melt's height is fixed by an assumed volume for each oxide, which the added thickness mostly repeats.", "note": "This is one small glass. Its step scatters from glass to glass by 0.6 to 1.2 V, depending on the layer, so only the mean of many is a prediction. A state's shares are as the DFT code divides it among the atoms, and another division would give other shares.", "zero_of_the_shifts": "The blank only adds HfO₂ to HfO₂, which should shift nothing, yet its vacuum step lies 0.26 ± 0.05 V from that of the stack with no layer, for an unknown cause. So the zero of these shifts is unsure by about that much, and those from the blank were mostly more negative than the measured ones.", "threshold_shift_of_all_cells_V": {"mean": -0.516, "standard_error": 0.066, "cells": 127, "mean_from_the_stack_with_no_layer": -0.252}, "r2SCAN": {"vacuum_step_hafnia_less_silica_eV": -1.394, "slab_gap_eV": 3.325, "highest_filled_state_shares": {"O": 0.84, "Si": 0.0, "Hf": 0.04, "Po": 0.12, "Ga": 0.0}, "lowest_empty_state_shares": {"O": 0.47, "Si": 0.01, "Hf": 0.03, "Po": 0.46, "Ga": 0.04}, "threshold_shift_V": -0.214, "largest_force_left_eV_per_angstrom": 0.099, "dopants": {"Ga": {"effective_coordination_number": 4.2, "oxygen_bond_angstrom": 1.884, "share_of_its_oxygens_on_Si": 0.07, "share_of_its_oxygens_on_Hf": 0.64}, "Po": {"effective_coordination_number": 3.8, "oxygen_bond_angstrom": 2.08, "share_of_its_oxygens_on_Si": 0.13, "share_of_its_oxygens_on_Hf": 0.6}}, "Si_O_Si_bridges": 46, "oxygens_on_one_Si": 4, "O_O_bonds": 0}, "structure_from_the_learned_potentials": {"cell_angstrom": [10.5, 10.5, 29.0], "elements": "O O O Si O Si O Si O O O Si Si O Si O Si O O Si O O O Si Si O O O Si Si O Si O Si O Si O Si O Si O O Si O Si O O O O Si O O O O O O O O O O Si O Si O Si O O O O O Si O Hf Hf O Hf O O O O O O Hf O Hf Hf O Hf O Hf O O O O O Hf Hf Hf O O Hf O Hf O O O O Hf Hf O O O Hf O O O Hf O O Hf O O O Hf O O O O O O Hf O Hf O O O Hf O O Hf O O Hf O O O O Po Ga O O O O Po Ga O O O O Po O O Ga O Ga Po", "tags": "1110100110100011111010010000001110010101011001001011010100111100100011102221121221221211112211121112121211212121221211222122212121112122121212211111111111111111111111", "positions_angstrom": [[2.45, 5.671, 9.822], [3.94, 1.604, 12.134], [4.377, 0.748, 9.776], [3.048, 6.274, 8.438], [5.551, 5.736, 9.765], [3.704, 4.766, 5.973], [3.866, 1.414, 7.483], [4.201, 0.097, 12.727], [8.825, 8.246, 14.107], [5.513, 8.206, 5.358], [9.06, 5.494, 12.191], [8.765, 9.824, 6.291], [5.03, 0.634, 8.3], [2.208, 0.648, 5.534], [1.904, 8.957, 11.483], [4.325, 0.06, 14.31], [5.618, 7.161, 9.006], [8.086, 8.909, 11.471], [8.483, 1.626, 9.834], [8.962, 6.721, 6.482], [3.931, 5.281, 11.908], [8.94, 5.704, 7.761], [10.147, 10.12, 5.446], [2.5, 5.934, 11.424], [7.987, 1.631, 8.277], [7.657, 6.452, 5.511], [0.04, 3.918, 8.919], [5.44, 9.821, 7.408], [5.764, 9.775, 5.801], [8.961, 4.293, 8.558], [2.773, 9.859, 12.459], [6.478, 8.699, 11.571], [0.724, 1.364, 8.925], [3.611, 1.467, 5.883], [2.461, 5.691, 5.37], [5.206, 4.779, 11.021], [8.666, 0.412, 7.48], [9.156, 1.892, 11.291], [1.766, 6.825, 7.616], [0.776, 10.257, 9.049], [6.324, 6.992, 7.555], [8.165, 4.45, 9.963], [3.886, 2.099, 10.592], [6.371, 1.542, 8.35], [6.106, 6.777, 5.95], [9.4, 0.499, 12.049], [8.414, 3.063, 7.628], [5.112, 5.533, 5.547], [1.93, 9.642, 10.011], [1.471, 6.856, 6.008], [6.149, 8.281, 10.02], [9.898, 9.706, 9.726], [4.819, 0.511, 5.206], [2.468, 2.778, 10.116], [8.879, 8.308, 6.887], [6.495, 4.783, 11.989], [3.632, 4.993, 7.593], [3.628, 3.132, 5.56], [2.642, 7.537, 11.56], [0.096, 2.619, 11.156], [9.53, 9.555, 11.313], [5.531, 9.964, 11.986], [1.202, 9.896, 5.953], [1.726, 8.403, 5.473], [8.012, 4.428, 11.589], [1.096, 9.805, 7.557], [4.09, 7.516, 8.636], [7.354, 10.024, 5.474], [8.236, 2.907, 12.157], [4.959, 3.298, 10.424], [0.879, 2.752, 9.743], [10.402, 6.494, 5.74], [4.197, 9.383, 23.36], [9.454, 9.378, 23.372], [5.344, 0.63, 23.794], [3.257, 9.276, 19.647], [1.72, 4.238, 20.165], [0.417, 2.378, 21.975], [4.671, 1.292, 16.639], [5.669, 5.882, 21.975], [5.34, 4.133, 23.789], [6.293, 3.585, 15.988], [4.193, 5.88, 23.359], [8.2, 2.378, 21.789], [6.18, 0.514, 17.81], [1.535, 0.63, 22.257], [4.138, 4.357, 18.942], [3.536, 10.151, 16.084], [2.873, 2.206, 18.228], [8.098, 5.864, 19.671], [0.42, 9.38, 21.977], [8.195, 5.882, 21.788], [9.654, 1.863, 15.12], [7.048, 4.145, 20.228], [4.088, 5.538, 16.859], [1.529, 7.629, 22.253], [7.828, 2.098, 15.692], [1.09, 0.765, 18.321], [7.532, 9.361, 18.262], [2.903, 0.635, 23.733], [0.985, 2.614, 15.617], [0.097, 7.625, 23.787], [2.953, 5.885, 19.542], [5.339, 7.631, 23.791], [0.332, 8.782, 11.949], [4.279, 7.489, 19.147], [8.158, 0.631, 23.751], [6.115, 7.806, 18.135], [4.194, 2.38, 23.362], [5.083, 9.313, 17.262], [2.942, 5.877, 21.77], [1.351, 5.903, 18.22], [1.531, 4.128, 22.255], [2.948, 9.391, 21.772], [1.707, 0.764, 16.121], [5.675, 9.383, 21.98], [8.112, 2.479, 19.571], [7.043, 5.95, 17.844], [2.9, 4.132, 23.728], [9.451, 2.376, 23.372], [0.414, 5.877, 21.972], [9.407, 7.451, 19.562], [8.154, 7.631, 23.745], [6.785, 4.131, 22.271], [0.096, 4.127, 23.79], [7.267, 0.654, 20.091], [2.947, 2.378, 21.771], [0.265, 4.305, 14.746], [2.9, 7.632, 23.723], [1.922, 0.464, 20.125], [8.862, 9.718, 19.736], [8.023, 1.933, 17.625], [9.449, 5.876, 23.371], [6.243, 7.568, 12.676], [8.153, 4.13, 23.745], [8.203, 9.388, 21.789], [4.313, 3.357, 16.959], [0.101, 0.627, 23.792], [9.76, 1.09, 19.547], [6.789, 0.632, 22.274], [1.789, 7.711, 20.04], [5.674, 2.38, 21.981], [6.784, 7.631, 22.272], [4.719, 0.177, 19.463], [1.314, 5.413, 12.355], [9.355, 4.262, 19.22], [8.142, 5.647, 14.748], [3.625, 6.252, 15.055], [6.88, 5.326, 16.088], [6.824, 7.479, 20.062], [7.188, 7.924, 16.106], [7.091, 0.355, 15.843], [2.459, 9.705, 17.918], [10.23, 5.955, 13.797], [0.602, 4.223, 18.707], [0.518, 2.785, 17.546], [3.237, 8.133, 15.553], [10.441, 9.504, 18.402], [5.853, 2.443, 18.572], [8.944, 8.978, 16.008], [5.666, 6.282, 14.96], [10.159, 7.434, 16.637], [0.375, 7.593, 18.408], [2.878, 3.414, 15.625], [7.179, 7.254, 14.189], [4.15, 2.295, 19.804]]}, "structure_after_r2SCAN": {"cell_angstrom": [10.5, 10.5, 29.0], "elements": "O O O Si O Si O Si O O O Si Si O Si O Si O O Si O O O Si Si O O O Si Si O Si O Si O Si O Si O Si O O Si O Si O O O O Si O O O O O O O O O O Si O Si O Si O O O O O Si O Hf Hf O Hf O O O O O O Hf O Hf Hf O Hf O Hf O O O O O Hf Hf Hf O O Hf O Hf O O O O Hf Hf O O O Hf O O O Hf O O Hf O O O Hf O O O O O O Hf O Hf O O O Hf O O Hf O O Hf O O O O Po Ga O O O O Po Ga O O O O Po O O Ga O Ga Po", "tags": "1110100110100011111010010000001110010101011001001011010100111100100011102221121221221211112211121112121211212121221211222122212121112122121212211111111111111111111111", "positions_angstrom": [[2.494, 5.682, 9.839], [4.014, 1.685, 12.105], [4.38, 0.8, 9.772], [3.048, 6.274, 8.438], [5.641, 5.791, 9.786], [3.704, 4.766, 5.973], [3.866, 1.414, 7.483], [4.319, 0.159, 12.62], [8.92, 8.252, 13.888], [5.513, 8.206, 5.358], [9.249, 5.41, 12.127], [8.765, 9.824, 6.291], [5.03, 0.634, 8.3], [2.208, 0.648, 5.534], [2.002, 9.017, 11.449], [4.551, 0.088, 14.181], [5.628, 7.19, 8.993], [8.157, 8.882, 11.371], [8.494, 1.614, 9.834], [8.962, 6.721, 6.482], [4.052, 5.362, 11.915], [8.94, 5.704, 7.761], [10.147, 10.12, 5.446], [2.628, 6.006, 11.423], [7.987, 1.631, 8.277], [7.657, 6.452, 5.511], [0.04, 3.918, 8.919], [5.44, 9.821, 7.408], [5.764, 9.775, 5.801], [8.961, 4.293, 8.558], [2.867, 9.942, 12.415], [6.544, 8.735, 11.491], [0.78, 1.4, 8.885], [3.611, 1.467, 5.883], [2.461, 5.691, 5.37], [5.309, 4.828, 11.032], [8.666, 0.412, 7.48], [9.184, 1.869, 11.28], [1.766, 6.825, 7.616], [0.83, 10.298, 9.037], [6.324, 6.992, 7.555], [8.174, 4.423, 9.964], [3.928, 2.176, 10.561], [6.371, 1.542, 8.35], [6.106, 6.777, 5.95], [9.414, 0.48, 12.053], [8.414, 3.063, 7.628], [5.112, 5.533, 5.547], [2.004, 9.711, 9.986], [1.471, 6.856, 6.008], [6.172, 8.35, 9.949], [9.967, 9.748, 9.726], [4.819, 0.511, 5.206], [2.496, 2.834, 10.11], [8.879, 8.308, 6.887], [6.595, 4.799, 12.012], [3.632, 4.993, 7.593], [3.628, 3.132, 5.56], [2.767, 7.613, 11.501], [0.131, 2.582, 11.134], [9.598, 9.546, 11.301], [5.636, 10.038, 11.859], [1.202, 9.896, 5.953], [1.726, 8.403, 5.473], [8.106, 4.42, 11.593], [1.096, 9.805, 7.557], [4.09, 7.516, 8.636], [7.354, 10.024, 5.474], [8.288, 2.888, 12.172], [5.008, 3.37, 10.404], [0.91, 2.774, 9.724], [10.402, 6.494, 5.74], [4.633, 9.4, 23.153], [9.889, 9.395, 23.165], [5.779, 0.646, 23.587], [3.616, 9.246, 19.468], [2.077, 4.309, 19.921], [0.853, 2.394, 21.768], [5.026, 1.293, 16.48], [6.105, 5.898, 21.768], [5.775, 4.149, 23.582], [6.589, 3.572, 15.884], [4.629, 5.896, 23.152], [8.635, 2.395, 21.582], [6.537, 0.498, 17.614], [1.97, 0.646, 22.05], [4.558, 4.258, 18.905], [3.83, 10.137, 15.954], [3.262, 2.183, 18.086], [8.46, 5.87, 19.484], [0.856, 9.396, 21.77], [8.63, 5.898, 21.581], [9.983, 2.005, 14.908], [7.435, 4.15, 20.024], [4.237, 5.606, 16.963], [1.965, 7.645, 22.046], [8.143, 2.127, 15.463], [1.449, 0.786, 18.144], [7.918, 9.378, 18.009], [3.339, 0.651, 23.526], [1.317, 2.692, 15.47], [0.532, 7.641, 23.58], [3.351, 5.884, 19.188], [5.775, 7.647, 23.583], [0.435, 8.817, 11.93], [4.689, 7.502, 18.987], [8.593, 0.647, 23.543], [6.467, 7.827, 17.966], [4.63, 2.396, 23.155], [5.426, 9.3, 17.03], [3.378, 5.893, 21.563], [1.65, 5.957, 17.934], [1.966, 4.144, 22.048], [3.384, 9.407, 21.565], [2.021, 0.818, 15.98], [6.11, 9.399, 21.773], [8.458, 2.477, 19.334], [7.34, 5.956, 17.7], [3.336, 4.148, 23.521], [9.887, 2.392, 23.165], [0.85, 5.894, 21.765], [9.789, 7.442, 19.311], [8.59, 7.647, 23.538], [7.221, 4.147, 22.064], [0.532, 4.143, 23.582], [7.67, 0.64, 19.889], [3.383, 2.394, 21.564], [0.614, 4.525, 14.858], [3.336, 7.648, 23.515], [2.341, 0.486, 19.936], [9.232, 9.696, 19.516], [8.398, 1.906, 17.382], [9.884, 5.893, 23.164], [6.28, 7.618, 12.612], [8.589, 4.146, 23.538], [8.639, 9.404, 21.582], [4.649, 3.302, 16.869], [0.536, 0.644, 23.585], [10.133, 1.074, 19.32], [7.225, 0.648, 22.067], [2.231, 7.672, 19.857], [6.109, 2.397, 21.774], [7.22, 7.648, 22.065], [5.14, 0.083, 19.248], [1.489, 5.504, 12.412], [9.675, 4.286, 18.94], [8.302, 5.639, 14.593], [3.765, 6.215, 15.106], [7.123, 5.319, 15.97], [7.254, 7.547, 19.868], [7.434, 7.917, 15.941], [7.456, 0.355, 15.582], [2.794, 9.704, 17.752], [10.368, 6.001, 13.753], [0.93, 4.289, 18.496], [0.886, 2.805, 17.392], [3.413, 8.134, 15.409], [10.797, 9.496, 18.151], [6.264, 2.391, 18.439], [9.144, 9.012, 15.746], [5.793, 6.242, 14.942], [10.377, 7.458, 16.326], [0.659, 7.596, 18.06], [3.236, 3.495, 15.522], [7.274, 7.25, 14.072], [4.54, 2.21, 19.663]]}, "run_times": ["melt and quench of 2 cells with the learned potential PET-MAD, 64 runs (166 atoms): 2,006 to 6,921 s each on 4 vCPUs (AMD EPYC, Intel Xeon).", "r²SCAN relaxation, 128 runs (166 atoms): 451 to 1,874 s each on 16 vCPUs (AMD EPYC, Intel Xeon).", "HSE06 single point, 4 runs (166 atoms): 658 to 1,834 s each on 16 vCPUs (AMD EPYC, Intel Xeon)."]}